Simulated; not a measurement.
{"formula": "La12Co6Ag", "space_group": "Im-3", "property": "orbital make-up of the electronic states", "method": {"name": "r²SCAN, with Löwdin's projections of the states", "program": "our DFT code", "known_error": "In our tests on 61 crystals, our DFT code and VASP agreed within 0.05 eV on a centre and 1 point on a share nine times in ten, but another choice of orbitals often changes a share by 10 to 60% of itself, and typically moves a centre by 0.1 eV, or by 0.3 for an early metal's d and 0.7 for a metal's p."}, "notes": ["Our DFT code projects the states on free atoms' orbitals, made orthogonal by Löwdin's method, and our own script averages over energy, so counts and shares are approximate.", "A shell's centre is the mean energy of the middle 80% of its filled states, over all its element's atoms, and its marks are the means around their 10% and 90% points. Its count includes its share of the bonds, so a formally empty shell has one too.", "Energies are from the Fermi level, and states are counted down to −12 eV, or −17 for La 5d. A shell may have gaps between its marks, so its centre is a mean and needn't be a level. Weight in a distant band can pull a mark far out, and the centre too.", "Densities of states are of both spins, and are converged to about 5%, except beside narrow peaks and in dips. Those at the Fermi level are averaged over about 0.1 eV, so beside a steep edge they take in its tail.", "The rest of the states lies in shells that aren't named, such as most elements' outer s, or in no orbital, as between the atoms. Most metals' empty p shells aren't projected on, so their neighbours' counts and shares take in part of that weight.", "The d shell of La is wide enough to take in part of the neighbours' states, so its weight in the filled states and at the Fermi level can be too high.", "The f shell of La is empty in the free atom, so its count is mixed in from other states, and its weight in the filled states and at the Fermi level depends much on the projection.", "The remaining notes are on the crystal's structure and ground state.", "r²SCAN puts the magnetic metals Cr, Fe and Co too low in energy beside many of their compounds, so one that has been made can seem unstable, most of all where that element is among its competing phases.", "r²SCAN can give a metal moments that are too large, or that the real one lacks, and can choose the wrong order."], "caution": "The crystal's structure or ground state is in some doubt; see the notes after the results.", "structure": {"cell": {"a": 10.163}, "sites": [["La", "24g", 0, 0.193, 0.31], ["Co", "12e", 0.1115, 0, 0.5], ["Ag", "2a", 0, 0, 0]], "relaxed_in": "r²SCAN", "starting_structure": "a calculated one from the Alexandria database"}, "values": {"filled_shells": {"La 5d": {"electrons_per_atom": 2.3, "centre_eV": -1.48, "lower_mark_eV": -3.0, "upper_mark_eV": -0.3}, "La 4f": {"electrons_per_atom": 0.2, "centre_eV": -1.2, "lower_mark_eV": -2.5, "upper_mark_eV": -0.2}, "Co 3d": {"electrons_per_atom": 7.9, "centre_eV": -1.72, "lower_mark_eV": -2.8, "upper_mark_eV": -0.7}, "Ag 4d": {"electrons_per_atom": 9.8, "centre_eV": -4.54, "lower_mark_eV": -4.6, "upper_mark_eV": -4.5}}, "states_at_the_fermi_level_per_eV_per_atom": 0.9, "mean_states_per_eV_per_atom_in_ranges_from_the_fermi_level": {"−1.5 to 0 eV": 1.38, "−0.3 to 0 eV": 0.89, "0 to 0.3 eV": 0.82, "0 to 1.5 eV": 1.3}, "shares_at_the_fermi_level_percent": {"La 5d": 56, "Co 3d": 22, "La 4f": 6, "the rest": 16}, "states_at_the_fermi_level_per_eV_per_atom_of_its_element": {"La 5d": 0.8, "La 4f": 0.081, "Co 3d": 0.63, "Ag 4d": 0.028}}, "ground_state": {"method": "r²SCAN", "program": "our DFT code", "energy_above_hull_meV_per_atom": 61, "magnetic_order": "ferrimagnetic"}, "notes_on_the_results": {"notes": ["Within 1.5 eV of the Fermi level the density of states, per eV and atom and averaged over about 0.1 eV, is highest (1.89) at −1.40 eV. It stays above half of that from −2.63 to −0.33 eV, which reaches beyond those 1.5 eV. Within 1.5 eV of the Fermi level it is lowest (0.79) at +0.15 eV.", "The remaining notes are on the crystal's structure and ground state.", "A non-collinear magnetic order, of which none was calculated, is likely to be lower.", "In its magnetic order, a distortion strains the crystal by up to 0.3% and shifts atoms by up to 0.01 Å, which is averaged out in the structure that is given."]}, "run_times": {"this_property": ["Our DFT code, r²SCAN single point with density of states (19 atoms, 5×5×5 k-mesh, 9×9×9 k-mesh for the density of states, spin-polarised): 4.0 min on 16 vCPUs (AMD EPYC)."]}}